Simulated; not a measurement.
{"formula": "Sr2TiO4", "space_group": "I4/mmm", "property": "the gap, split-off energies, and Rashba and valley splittings of an insulator", "method": {"name": "a study of the band edges with spin–orbit coupling, starting from the crystal as relaxed in r²SCAN", "program": "dft", "settings": {"functional": "r2SCAN"}, "run_in": "r²SCAN with spin–orbit coupling", "as_run": ["The DFT code calculated the crystal again in r²SCAN with spin–orbit coupling, self-consistently and with no atom moved."], "in_general": "The DFT code finds the band edges self-consistently with spin–orbit coupling, on the ground state's structure. A Rashba or other linear coefficient is half the slope at which the spins' branches part, from where time reversal joins them. In r²SCAN, split-off energies lie typically 5% under the measurements in Carrier and Wei (arXiv:cond-mat/0403409). One giant Rashba splitting matches Sakano's photoemission (arXiv:1205.3005). The gaps are too narrow. The DFT code gives the levels and spins. Our own scripts take their differences and slopes, and take the crystal field out of a split-off energy by Hopfield's model."}, "notes": ["The DFT code calculated the crystal again in r²SCAN with spin–orbit coupling, self-consistently and with no atom moved.", "The crystal has an inversion, which with time reversal keeps every level twofold, so no band's spins are split."], "structure": {"cell": {"a": 3.889, "c": 12.586}, "sites": [["Sr", "4e", 0, 0, 0.3547], ["Ti", "2a", 0, 0, 0], ["O", "4c", 0, 0.5, 0], ["O", "4e", 0, 0, 0.1578]], "relaxed_in": "r²SCAN", "starting_structure": "a measured one from the Crystallography Open Database"}, "values": {"band_gap_with_spin–orbit_coupling_in_r²SCAN_in_eV": 2.43, "split-off_energy_of_the_valence_edge_in_r²SCAN_in_eV": null, "spin_splitting_at_the_valence_edge_in_r²SCAN_in_meV": 0, "linear_coefficient_of_the_valence_edge's_spin_splitting_in_r²SCAN_in_eV_Å": 0, "share_of_Rashba's_pattern_in_the_valence_edge's_spins_in_r²SCAN_in_%": 0, "share_of_the_valence_edge's_spins_on_one_axis_in_r²SCAN_in_%": null, "overall_share_of_the_valence_edge's_spins_on_one_axis_in_r²SCAN_in_%": null, "split-off_energy_of_the_conduction_edge_in_r²SCAN_in_eV": null, "spin_splitting_at_the_conduction_edge_in_r²SCAN_in_meV": 0, "linear_coefficient_of_the_conduction_edge's_spin_splitting_in_r²SCAN_in_eV_Å": 0, "share_of_Rashba's_pattern_in_the_conduction_edge's_spins_in_r²SCAN_in_%": 0, "share_of_the_conduction_edge's_spins_on_one_axis_in_r²SCAN_in_%": null, "overall_share_of_the_conduction_edge's_spins_on_one_axis_in_r²SCAN_in_%": null, "valley_splitting_of_the_valence_edge_in_r²SCAN_in_meV": 0}, "notes_on_the_results": {"notes": ["Band gap with the coupling: 2.43 eV, indirect, from the zone-boundary point k = (0.5, 0.5, 0) to Γ, against 2.43 eV without it. Here k is in the reciprocal axes of the conventional cell.", "Without the coupling, neither edge is a threefold level that lies clear of the other bands, so no split-off energy is given."]}, "run_times": {"this_calculation": ["r²SCAN+SOC single point with band energies (7 atoms, 100 k-points, with a search for the band edges over many further k-points): 16 s on 16 vCPUs (Intel Xeon)."]}}